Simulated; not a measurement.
{"formula": "CsLaCuO3", "space_group": "C2/m", "property": "relaxed structure and formation energy", "method": {"name": "r²SCAN", "program": "dft", "known_error": "On oxides and halides in our tests, it missed measured formation enthalpies by 0.07 eV per atom and volumes by 1% on average. Its competing phases and elements may have used any of our builds. Put on one zero, their energies agreed within 0.13 meV per atom in nine of ten, but about one magnetic run in fifty ended in another state."}, "notes": ["A learned potential took the relaxation's first steps, and DFT finished it. No distortion of lower symmetry was looked for, except any that an order of spins or orbitals brings, so the crystal may be unstable against one.", "The hull is built from a list of measured and predicted phases of these elements, in the same method. Most of those were relaxed by a learned potential and then loosely by DFT, which in a few left the potential's cell as it was.", "In our tests the cohesive energies of 22 transition metals missed by 0.4 eV per atom on average, and a compound carries its elements' errors in proportion.", "A label such as O1 counts that element's sites, in the structure's order.", "The formation energy is relative to bcc Cs, double hcp La, fcc Cu and O₂ molecules.", "Our list of phases has no other structure of this formula, so none was compared.", "r²SCAN binds monovalent Cu in oxides too weakly against divalent Cu and the metal, by about 0.1 eV for each Cu atom in our test against measurement. So it makes Cu₂O unstable against CuO and Cu, though the real one is stable.", "Its gap is called direct or indirect in the zone of the magnetic cell, which is twice as large as the crystal's primitive cell and folds its bands.", "r²SCAN can choose the wrong magnetic order, or give one to a crystal that really has none."], "caution": "Some of these results are doubtful; see the notes after them.", "values": {"formation_energy_eV_per_atom": -2.173, "energy_above_hull_meV_per_atom": 16, "cohesive_energy_eV_per_atom": 5.01, "band_gap_eV": 1.12, "gap_is_direct": false, "least_direct_gap_eV": 1.16, "density_g_per_cm3": 6.1, "volume_Å3_per_atom": 17.38, "magnetic_order": "antiferromagnetic", "kind_of_order_is_decided_in_this_method": true, "net_moment_μB_per_formula_unit": 0.0, "dimensions_of_bonding": 3, "is_polar": false, "nearest_neighbours_Å": {"Cu–O": 1.91, "La–O": 2.43, "Cs–O": 2.97}, "neighbours": {"Cs": "7 O at 2.97 to 3.23 Å", "La": "7 O at 2.43 to 2.58 Å", "Cu": "4 O (1 at 1.91, 1 at 1.95 and 2 at 1.99 Å) [CuO₄ square]", "O1": "2 Cu at 1.99 Å (176° apart), 2 La at 2.43 and 2.49 Å and 2 Cs at 3.01 and 3.23 Å", "O2": "1 Cu at 1.95 Å, 3 La (1 at 2.47 and 2 at 2.58 Å) and 2 Cs at 3.20 Å", "O3": "1 Cu at 1.91 Å, 2 La at 2.48 Å and 3 Cs (1 at 2.97 and 2 at 3.20 Å)"}, "shortest_distances_of_other_pairs_Å": {"La–Cu": 3.18, "Cu–Cu": 3.2, "Cs–Cu": 3.55, "Cs–Cs": 3.66, "La–La": 3.8, "Cs–La": 3.97}, "lowest_mixture_of_other_formulas": [{"formula": "Cs4Cu3O6", "space_group": "Cm", "share_of_atoms": 0.361, "formation_energy_eV_per_atom": -1.182, "structure_is_by_analogy": true}, {"formula": "La4CuO7", "space_group": "C2/m", "share_of_atoms": 0.333, "formation_energy_eV_per_atom": -3.217, "structure_is_from": "Alexandria"}, {"formula": "CsCuO", "space_group": "Cmcm", "share_of_atoms": 0.167, "formation_energy_eV_per_atom": -1.072, "structure_is_from": "the Materials Project"}, {"formula": "La2O3", "space_group": "P-3m1", "share_of_atoms": 0.139, "formation_energy_eV_per_atom": -3.683, "structure_is_from": "the Materials Project"}], "energy_above_that_mixture_meV_per_atom": 16}, "structure": {"cell": {"a": 13.373, "b": 3.981, "c": 8.092, "beta": 104.41}, "sites": [["Cs", "4i", 0.1413, 0, 0.0634], ["La", "4i", 0.1489, 0, 0.5759], ["Cu", "4i", 0.4889, 0, 0.6925], ["O", "4i", 0.0104, 0, 0.3165], ["O", "4i", 0.3383, 0, 0.6208], ["O", "4i", 0.3633, 0, 0.2483]], "relaxed_in": "r²SCAN", "before_relaxation": {"source": "a calculated one from the Alexandria database", "space_group": "C2/m", "cell": {"a": 13.387, "b": 4.03, "c": 8.163, "beta": 104.33}, "sites": [["Cs", "4i", 0.1414, 0, 0.0651], ["La", "4i", 0.1485, 0, 0.5749], ["Cu", "4i", 0.489, 0, 0.6906], ["O", "4i", 0.0101, 0, 0.3174], ["O", "4i", 0.3372, 0, 0.62], ["O", "4i", 0.3622, 0, 0.2504]]}}, "notes_on_the_results": {"notes": ["Through its 7 O, La shares edges with 5 La and 4 Cu, and a corner with 1 Cu. Through its 4 O, Cu shares edges with 4 La, and corners with 1 La and 2 Cu (Cu–O–Cu 176°). That count leaves out Cs.", "Without a U, the gap in r²SCAN of a compound with moments on an open d shell can be several times too narrow."]}, "run_times": {"relaxation_and_ground_state": ["The learned potential PET-MAD, first guess at the structure, which DFT may not use (12 atoms): 21 s on 4 vCPUs (Intel Xeon).", "r²SCAN single point, 10 runs (12 atoms): from 17 s (120 k-points, light settings) to 53 s (108 k-points, spin-polarised, light settings) on 4 vCPUs (Intel Xeon), summing to 4.4 min.", "r²SCAN single point, 12 runs: from 13 s (24 atoms, 60 k-points, spin-polarised, light settings) to 38 s (24 atoms, 100 k-points, spin-polarised) on 16 vCPUs (Intel Xeon), summing to 4.4 min.", "r²SCAN relaxation, 4 runs: from 12 s (12 atoms, 200 k-points, 5 steps) to 35 s (12 atoms, 200 k-points, spin-polarised, 7 steps) on 16 vCPUs (Intel Xeon), summing to 94 s.", "r²SCAN single point with band energies, 3 runs (24 atoms, 100 k-points, spin-polarised): from 74 s (bands at 15 k-points) to 2.1 min (bands at 106 k-points) on 16 vCPUs (Intel Xeon), summing to 4.8 min.", "Together these used 3.2 vCPU-hours."]}}